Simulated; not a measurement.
{"formula": "SrSc2Ni9", "space_group": "R-3m", "property": "magnetic ground state among collinear orders", "method": {"name": "r²SCAN", "program": "dft", "known_error": "On metals of V to Ni other than oxides and halides in our tests, it told rightly whether a magnet has a net moment or is an antiferromagnet in 82 of 96, made strong magnets' net moments 14% too large on average, and gave moments to 13 of 22 that have no magnetic order. Its competing phases and elements may have used any of our builds. Put on one zero, their energies agreed within 0.13 meV per atom in nine of ten, but about one magnetic run in fifty ended in another state."}, "notes": ["The moments are spins alone, and a site's is that within a sphere whose radius is about 0.4 of its atom's shortest bond.", "A label such as Ni1 counts that element's sites, in the structure's order.", "Moments that are too large can reverse the polarisation's sign, as they do in iron.", "In our tests r²SCAN made most magnetic metals' net moments too large, a few by over half. A weak moment can be several times too large, and even a large one may not be real."], "caution": "Some of these results are doubtful; see the notes after them.", "values": {"magnetic_order": "ferromagnetic", "kind_of_order_is_decided_in_this_method": true, "net_moment_μB_per_formula_unit": 2.32, "magnetisation_T": 0.17, "site_moments_μB": {"Sc": -0.1, "Ni1": 0.24, "Ni2": 0.43, "Ni3": 0.33}, "spin_polarisation_at_fermi_level_percent": -40, "list_of_orders": [{"order": "parallel spins", "energy_meV_per_magnetic_atom": 0}, {"order": "spins opposed in all of the Ni3–Ni3 pairs at 4.02 Å (0.2 μB on only 7/9 of the Ni)", "energy_meV_per_magnetic_atom": 9.3}, {"order": "no moments", "energy_meV_per_magnetic_atom": 14.4}]}, "structure": {"cell": {"a": 4.906, "c": 23.543}, "sites": [["Sr", "3a", 0, 0, 0], ["Sc", "6c", 0, 0, 0.1418], ["Ni", "3b", 0, 0, 0.5], ["Ni", "6c", 0, 0, 0.3331], ["Ni", "18h", 0.1647, 0.8353, 0.2479]], "relaxed_in": "r²SCAN", "starting_structure": "a calculated one from the Alexandria database"}, "ground_state": {"method": "r²SCAN", "program": "dft", "energy_above_hull_meV_per_atom": 37}, "notes_on_the_results": {"notes": ["By their coarse meshes of k-points, the list's energies can be several meV off.", "The polarisation is averaged over about 0.1 eV, and is negative since it favours the minority spin.", "DFT often gives a metal weak moments that the real one lacks, so this one's may not be real.", "This is the lowest state found from 13 collinear starts. The list's distances and energies, per Ni, are from rougher runs with fewer k-points, on the structure relaxed from parallel spins. With the two compared states relaxed and with the full k-points, the best other state lies 8.6 meV per Ni higher."]}}